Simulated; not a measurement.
{"formula": "TiPdPtZn", "space_group": "I-4m2", "property": "relaxed structure and formation energy", "method": {"name": "r²SCAN", "program": "dft", "known_error": "On alloys and other crystals with few anions or none in our tests, it missed measured formation enthalpies by 0.05 eV per atom and volumes by 1.5% on average. Its competing phases and elements may have used any of our builds. Put on one zero, their energies agreed within 0.13 meV per atom in nine of ten, but about one magnetic run in fifty ended in another state."}, "notes": ["A learned potential took the relaxation's first steps, and DFT finished it. No distortion of lower symmetry was looked for, except any that an order of spins or orbitals brings, so the crystal may be unstable against one.", "The hull is built from a list of measured and predicted phases of these elements, in the same method. Most of those were relaxed by a learned potential and then loosely by DFT, which in a few left the potential's cell as it was.", "In our tests the cohesive energies of 22 transition metals missed by 0.4 eV per atom on average, and a compound carries its elements' errors in proportion.", "The states at the Fermi level are averaged over about 0.1 eV.", "Our list of phases has no other structure of this formula, so none was compared."], "values": {"formation_energy_eV_per_atom": -0.785, "energy_above_hull_meV_per_atom": 16, "cohesive_energy_eV_per_atom": 4.77, "band_gap_eV": 0.0, "states_at_fermi_level_per_eV_per_atom": 0.2, "unenhanced_sommerfeld_coefficient_mJ_per_K2_per_mol_of_atoms": 0.47, "density_g_per_cm3": 11.8, "volume_Å3_per_atom": 14.59, "magnetic_order": "none", "formation_energy_with_spin_orbit_eV_per_atom": -0.776, "band_gap_with_spin_orbit_eV": 0.0, "states_at_fermi_level_with_spin_orbit_per_eV_per_atom": null, "dimensions_of_bonding": 3, "is_polar": false, "nearest_neighbours_Å": {"Pd–Zn": 2.71, "Ti–Pd": 2.71, "Ti–Pt": 2.71}, "neighbours": {"Ti": "4 Pd at 2.71 Å, 4 Pt at 2.71 Å and 4 Zn at 2.81 Å [cuboctahedron]", "Pd": "4 Ti at 2.71 Å, 4 Zn at 2.71 Å and 4 Pt at 2.81 Å [cuboctahedron]", "Pt": "4 Ti at 2.71 Å, 4 Zn at 2.71 Å and 4 Pd at 2.81 Å [cuboctahedron]", "Zn": "4 Pd at 2.71 Å, 4 Pt at 2.71 Å and 4 Ti at 2.81 Å [cuboctahedron]"}, "shortest_distances_of_other_pairs_Å": {"Ti–Ti": 3.97, "Pd–Pd": 3.97, "Pt–Pt": 3.97, "Zn–Zn": 3.97}, "lowest_mixture_of_other_formulas": [{"formula": "PdZn", "space_group": "P4/mmm", "share_of_atoms": 0.5, "formation_energy_eV_per_atom": -0.596, "structure_is_from": "the Materials Project"}, {"formula": "TiPt", "space_group": "P2_1/m", "share_of_atoms": 0.5, "formation_energy_eV_per_atom": -1.005, "structure_is_by_analogy": true}], "energy_above_that_mixture_meV_per_atom": 16}, "structure": {"cell": {"a": 3.972, "c": 7.402}, "sites": [["Ti", "2a", 0, 0, 0], ["Pd", "2c", 0, 0.5, 0.25], ["Pt", "2d", 0, 0.5, 0.75], ["Zn", "2b", 0, 0, 0.5]], "relaxed_in": "r²SCAN", "before_relaxation": {"source": "a calculated one from the Alexandria database", "space_group": "I-4m2", "cell": {"a": 4.002, "c": 7.471}, "sites": [["Ti", "2a", 0, 0, 0], ["Pd", "2c", 0, 0.5, 0.25], ["Pt", "2d", 0, 0.5, 0.75], ["Zn", "2b", 0, 0, 0.5]]}}, "notes_on_the_results": {"notes": ["The values with spin–orbit coupling rest on a further run, with no atom moved. All the others leave it out. The states vary steeply with energy near the Fermi level, so their average can be far from the density at that level itself.", "The formation energy is relative to ω-Ti (lower in r²SCAN than its usual form), fcc Pd (ferromagnetic in r²SCAN, unlike the real metal; the moments lower that metal by about 10 meV per Pd atom), fcc Pt and hcp Zn.", "No lower state came from starting with parallel or opposed spins.", "Its electrons could fill whole bands, but these overlap the next by at least 0.82 eV."]}, "run_times": {"relaxation_and_ground_state": ["The learned potential PET-MAD, first guess at the structure, which DFT may not use (4 atoms): 12 s on 4 vCPUs (AMD EPYC).", "r²SCAN single point, 8 runs: from 6 s (4 atoms, 600 k-points, light settings) to 32 s (8 atoms, 300 k-points, spin-polarised, light settings) on 4 vCPUs (AMD EPYC), summing to 1.9 min.", "r²SCAN relaxation (4 atoms, 9×9×9 k-mesh, 6 steps): 13 s on 4 vCPUs (AMD EPYC).", "r²SCAN relaxation (4 atoms, 3,456 k-points, 6 steps): 15 s on 16 vCPUs (AMD EPYC).", "r²SCAN single point with band energies (4 atoms, 800 k-points, bands at 301 k-points): 16 s on 4 vCPUs (AMD EPYC).", "r²SCAN single point with density of states (4 atoms, 15×15×15 k-mesh): 22 s on 4 vCPUs (AMD EPYC).", "r²SCAN+SOC single point with density of states (4 atoms, 15×15×15 k-mesh): 20 s on 16 vCPUs (AMD EPYC).", "Together these used 21 vCPU-minutes."]}}